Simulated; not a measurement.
{"formula": "BaCa6Mg2", "space_group": "P4/mmm", "property": "electric field gradients and quadrupole couplings", "method": {"name": "r²SCAN", "program": "dft", "known_error": "In our tests on 74 crystals, 83 quadrupole couplings of various elements lay typically 10% from the measured ones, and within 25% four times in five, though small ones can be far off."}, "notes": ["The gradients are for atoms at rest. Vzz is the tensor's principal value of largest size. A coupling is the size of eQVzz/h, for the isotope's tabulated quadrupole moment Q (Stone, IAEA, INDC(NDS)-0833, 2021). A site's number counts its element's sites in the structure's order."], "caution": "Some of these results are doubtful; see the notes after them.", "structure": {"cell": {"a": 5.408, "c": 13.075}, "sites": [["Ba", "1a", 0, 0, 0], ["Ca", "1b", 0, 0, 0.5], ["Ca", "1d", 0.5, 0.5, 0.5], ["Ca", "4i", 0, 0.5, 0.2779], ["Mg", "2h", 0.5, 0.5, 0.1135]], "relaxed_in": "r²SCAN", "starting_structure": "a calculated one from the Alexandria database"}, "values": {"sites": {"Ba": {"Vzz_1e21_V_per_m2": 1.99, "asymmetry": 0.0, "isotope": "137Ba", "quadrupole_coupling_size_MHz": 11.4, "highest_NQR_line_MHz": 5.68}, "Ca1": {"Vzz_1e21_V_per_m2": -0.29, "asymmetry": 0.0, "isotope": "43Ca", "quadrupole_coupling_size_MHz": 0.289, "highest_NQR_line_MHz": 0.062}, "Ca2": {"Vzz_1e21_V_per_m2": -0.19, "asymmetry": 0.0, "isotope": "43Ca", "quadrupole_coupling_size_MHz": 0.192, "highest_NQR_line_MHz": 0.041}, "Ca3": {"Vzz_1e21_V_per_m2": 0.66, "asymmetry": 0.68, "isotope": "43Ca", "quadrupole_coupling_size_MHz": 0.647, "highest_NQR_line_MHz": 0.132}, "Mg": {"Vzz_1e21_V_per_m2": -0.7, "asymmetry": 0.0, "Vzz_axis": "along c (towards a neighbouring Mg)", "isotope": "25Mg", "quadrupole_coupling_size_MHz": 3.36, "highest_NQR_line_MHz": 1.01}}}, "ground_state": {"method": "r²SCAN", "program": "dft", "energy_above_hull_meV_per_atom": 74, "magnetic_order": "none"}, "notes_on_the_results": {"notes": ["At Ba, Ca1, Ca2 and Ca3, a coarser mesh of k-points may change the gradient by up to a quarter, or by 0.04 × 10²¹ V/m² where it is small.", "The remaining notes are on the crystal's structure and ground state.", "Another structure of this formula, one from Alexandria in space group C2/m, lies 40 meV per atom below the crystal."]}, "run_times": {"this_property": ["r²SCAN single point with electric field gradients (9 atoms, 1,024 k-points): 22 s on 16 vCPUs (Intel Xeon).", "r²SCAN single point with electric field gradients (9 atoms, 486 k-points): 32 s on 4 vCPUs (Intel Xeon).", "Together these used 8.0 vCPU-minutes."]}}